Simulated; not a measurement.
{"formula": "Nb2RhAu2", "space_group": "Immm", "property": "Bader charges", "method": {"name": "r²SCAN, with Bader's analysis of the density", "program": "our DFT code", "known_error": "In our tests on over 100 crystals, our DFT code's and VASP's mean charges of an element differed by 0.01 e in the median, and by about 0.3 e at most, in perchlorates, where our DFT code's match a calculation with all the electrons."}, "notes": ["A Bader charge is not an oxidation state: in a salt it's usually smaller, and in an alloy it also counts how the atoms share the space.", "Our own script averages the atoms' charges, and gives any maximum of the density on a bond between two like atoms of a non-metal or metalloid to those atoms.", "Electrons between the atoms, as in an electride, count as an atom's unless the density has a maximum there.", "The values leave out spin–orbit coupling."], "structure": {"cell": {"a": 2.864, "b": 4.034, "c": 14.374}, "sites": [["Nb", "4i", 0, 0, 0.4058], ["Rh", "2a", 0, 0, 0], ["Au", "4i", 0, 0, 0.1975]], "relaxed_in": "r²SCAN", "starting_structure": "a calculated one from the Alexandria database"}, "values": {"mean_charges_e": {"Nb": 1.09, "Rh": -0.92, "Au": -0.63}, "mean_basin_volumes_Å3": {"Nb": 13.9, "Rh": 17.6, "Au": 18.8}}, "ground_state": {"method": "r²SCAN", "program": "our DFT code", "energy_above_hull_meV_per_atom": 24, "magnetic_order": "none"}, "notes_on_the_results": {"notes": ["The remaining notes are on the crystal's structure and ground state.", "The crystal's relaxation began in space group C2/m with 5 atoms in the primitive cell, and ended within 0.03 Å of the higher symmetry of space group Immm."]}, "run_times": {"this_property": ["Our DFT code, r²SCAN single point with Bader charges (5 atoms, 1,188 k-points): 26 s on 4 vCPUs (AMD EPYC)."]}}